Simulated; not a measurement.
{"formula": "Os", "space_group": "P6_3/mmc", "property": "sound speeds, the Debye temperature, and rough estimates of the thermal conductivity", "method": {"name": "Christoffel's equation for sound, starting from the crystal as relaxed in PBEsol", "program": "dft", "run_in": "PBEsol", "by_quantity": ["Debye temperature, longitudinal speed of sound, transverse speed of sound: PBEsol, from the elastic constants"], "in_general": "The elastic constants, from strained cells in the ground state's own method, give the speeds and the Debye temperature. Cahill's model gives the conductivity of a glass, and Slack's formula a rough one for the crystal, with no scattering calculated and the anharmonicity guessed from Poisson's ratio. In our test on 51 measured crystals, with r²SCAN's elastic constants, Slack's was typically off by a factor of 2.6, either way. The ground state's own program gives the stresses. Our own scripts fit the elastic constants to them, and apply the published formulas."}, "values": {"longitudinal_sound_speed_of_a_polycrystal_in_km/s": 5.97, "shear_sound_speed_of_a_polycrystal_in_km/s": 3.53, "Debye_mean_of_the_sound_speeds_in_km/s": 3.91, "highest_sound_speed_in_any_direction_in_km/s": 6.26, "lowest_sound_speed_in_any_direction_in_km/s": 3.48, "acoustic_impedance_of_a_polycrystal_in_MRayl": 135.9, "Debye_temperature_from_the_elastic_constants_in_K": 484, "least_lattice_thermal_conductivity_at_300_K_by_Cahill's_model_in_W/(m_K)": 1.08, "lattice_thermal_conductivity_at_300_K_by_Slack's_formula_in_W/(m_K)": null}, "structure": {"cell": {"a": 2.729, "c": 4.309}, "sites": [["Os", "2c", "1/3", "2/3", 0.25]], "relaxed_in": "PBEsol", "starting_structure": "a measured one from the Crystallography Open Database"}, "notes_on_the_results": {"notes": ["Sound, from the elastic constants by the DFT code's PBEsol: in a polycrystal 5.97 km/s lengthwise and 3.53 in shear, from a bulk modulus of 435 GPa, a shear modulus of 283 GPa and a density of 22.74 g/cm³. Its acoustic impedance is 135.9 MRayl.", "The three waves' speeds in km/s are 5.91, 3.48 and 3.48 along a; 6.26, 3.48 and 3.48 along c. Over all directions they range from 3.48 to 6.26.", "Debye temperature: 484 K, from a mean speed of 3.91 km/s, which is over the single crystal's directions and weights the slowest waves most.", "Cahill's model gives 1.08 W/(m K) at 300 K for the conductivity that its lattice would have as a glass, which is roughly the least that it could have.", "In PBEsol it is a metal, whose electrons carry and scatter heat, so Slack's estimate is left out."]}, "run_times": {"this_calculation": ["PBEsol relaxation in a fixed cell for the elastic constants, 2 runs (2 atoms, 17,100 k-points, 1 step): 8 to 9 s each on 4 vCPUs (Intel Xeon).", "PBEsol relaxation in a fixed cell for the elastic constants, 2 runs (2 atoms, 17,100 k-points, 3 steps): 27 to 44 s each on 16 vCPUs (Intel Xeon).", "Together these used 20 vCPU-minutes."]}}